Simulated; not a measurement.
{"formula": "BaSnP2Se8", "space_group": "P-3", "property": "lattice thermal conductivity", "of": {"temperature_K": 300}, "method": {"name": "the phonons' Boltzmann equation with three-phonon, four-phonon and isotope scattering, and wave-like tunnelling between branches, on forces from r²SCAN+rVV10", "program": "The DFT code, phono3py 4.13 and FourPhonon 1.3, with our own scripts for the force constants", "known_error": "In our test of r²SCAN near 300 K on 7 crystals with such strongly damped phonons, it was typically a factor of 1.4 from the measured value, and mostly too low."}, "notes": ["The crystal is taken as perfectly ordered, and any mixing of its elements on one kind of site, as in a solid solution, would usually lower the conductivity, and greatly if their masses differ widely.", "The conductivity is a mean over directions, for the perfect lattice as it is at 0 K, whether or not that survives to this temperature.", "The force constants were fitted to the forces in 118 randomly displaced supercells, with Born charges found by perturbation theory with r²SCAN.", "The strongest bonds set the cubic forces' share, which says little of a loosely held atom.", "The carriers' medians are weighted by the heat that each mode carries, and that of the free path needn't be the product of the other two. These medians follow whichever modes still carry the heat, so more scattering can raise them.", "Branches are counted from the lowest at each wavevector.", "The phonons' mesh has 847 wavevectors, and a listed mode's share of the heat is that of all its equivalent wavevectors together. The modes nearest Γ also stand for the longer waves that the mesh misses, so their shares, and those of the lowest frequencies, depend on the mesh. The four-phonon rates are sampled at random, so the lifetime and share of a mode that is scattered mostly that way can be far off.", "Tunnelling between branches is in the conductivity, and is left out of the shares of the heat and of the medians.", "An element's sites are numbered in the order in which the structure lists them.", "Wavevectors q are in the reciprocal axes of the conventional cell.", "The values leave out spin–orbit coupling."], "caution": "Some of these results are doubtful; see the notes after them.", "values": {"conductivity_W_per_m_K": 0.49, "conductivity_by_axis_W_per_m_K": {"a": 0.53, "b": 0.53, "c": 0.42}, "isotopically_pure_conductivity_W_per_m_K": 0.49, "conductivity_in_100_nm_grains_W_per_m_K": 0.46, "conductivity_by_axis_within_one_100_nm_grain_W_per_m_K": {"a": 0.49, "b": 0.49, "c": 0.39}, "frequency_below_which_heat_is_carried_in_100_nm_grains_cm-1": {"50%": 38, "90%": 169}, "percent_of_heat_by_the_lowest_three_branches_in_100_nm_grains": 53, "lattice_thermal_diffusivity_mm2_per_s": 0.34, "isochoric_heat_capacity_MJ_per_m3_K": 1.47, "heat_carriers": {"median_free_path_nm": 2.9, "median_speed_km_per_s": 1.5, "median_lifetime_ps": 2.2, "percent_of_heat_capacity_that_carries_half_the_heat": 1.3}, "frequency_below_which_heat_is_carried_cm-1": {"50%": 34, "90%": 163}, "percent_of_heat_by_frequency_cm-1": {"0 to 20": 22, "20 to 40": 35, "40 to 60": 13, "60 to 80": 7, "80 to 100": 3, "100 to 120": 3, "120 to 140": 4, "140 to 160": 2, "160 to 180": 3, "180 to 200": 3, "over 200": 5}, "percent_of_heat_by_branch": {"1": 18, "2": 22, "3": 17, "4": 3, "5": 5, "6": 2, "7 to 36": 33}, "modes_that_carry_the_most_heat": [{"branch": 3, "at": "q = (1/11, 0, 0)", "equivalent_wavevectors": 6, "frequency_cm-1": 21, "speed_km_per_s": 3.5, "lifetime_ps": 11, "percent_of_heat": 7.3}, {"branch": 2, "at": "q = (1/11, 0, 0)", "equivalent_wavevectors": 6, "frequency_cm-1": 13, "speed_km_per_s": 2.3, "lifetime_ps": 15, "percent_of_heat": 4.3}, {"branch": 3, "at": "q = (0, 0, 1/7)", "equivalent_wavevectors": 2, "frequency_cm-1": 18, "speed_km_per_s": 3.4, "lifetime_ps": 16, "percent_of_heat": 3.2}, {"branch": 1, "at": "q = (1/11, 0, 0)", "equivalent_wavevectors": 6, "frequency_cm-1": 10, "speed_km_per_s": 1.8, "lifetime_ps": 16, "percent_of_heat": 3.0}, {"branch": 2, "at": "q = (0, 1/11, 1/7)", "equivalent_wavevectors": 6, "frequency_cm-1": 17, "speed_km_per_s": 2.2, "lifetime_ps": 10, "percent_of_heat": 2.3}, {"branch": 2, "at": "q = (1/11, 0, 1/7)", "equivalent_wavevectors": 6, "frequency_cm-1": 16, "speed_km_per_s": 2.1, "lifetime_ps": 10, "percent_of_heat": 2.1}, {"branch": 1, "at": "q = (0, 1/11, 1/7)", "equivalent_wavevectors": 6, "frequency_cm-1": 16, "speed_km_per_s": 2.1, "lifetime_ps": 10, "percent_of_heat": 2.1}, {"branch": 3, "at": "q = (0, 1/11, 1/7)", "equivalent_wavevectors": 6, "frequency_cm-1": 25, "speed_km_per_s": 3.1, "lifetime_ps": 4.7, "percent_of_heat": 2.1}], "heat_capacity_weighted_anharmonic_linewidth_percent_of_frequency": 6.0, "cubic_forces_at_classical_thermal_displacements_percent_of_harmonic": 20, "four_phonon_percent_of_heat_carrying_phonons_scattering": 18, "tunnelling_percent_of_conductivity": 37}, "structure": {"cell": {"a": 6.276, "c": 9.276}, "sites": [["Ba", "1a", 0, 0, 0], ["Sn", "1b", 0, 0, 0.5], ["P", "2d", "1/3", "2/3", 0.252], ["Se", "2d", "1/3", "2/3", 0.0204], ["Se", "6g", 0.0174, 0.3478, 0.6835]], "relaxed_in": "r²SCAN+rVV10", "starting_structure": "a calculated one from the Alexandria database"}, "ground_state": {"method": "r²SCAN+rVV10", "program": "dft", "energy_above_hull_meV_per_atom": 84, "magnetic_order": "none"}, "notes_on_the_results": {"notes": ["The conductivity would be 16% higher without four-phonon scattering, and unchanged in the relaxation-time approximation.", "Our own correction for the longest sound waves, which phono3py's mesh samples poorly, gives 8% of the conductivity.", "The grains' walls are taken to scatter every phonon. The conductivity in grains includes 0.18 W/(m K) of tunnelling, which was calculated again with the walls' scattering added to the modes' widths. The values by axis within one grain include tunnelling.", "Tunnelling isn't calculated again for the mean values without four-phonon scattering and with one isotope of each element, but is held at 0.18 W/(m K).", "By the fitted force constants, the lowest optical mode at Γ is 31 cm⁻¹, with 80% of its kinetic energy on Se (60% on Se2 and 19% on Se1) and 13% on Ba; and the lowest mode of the waves that double the cell, at A, is 30 cm⁻¹, moving the atoms mostly perpendicular to c, with 57% of its kinetic energy on Se (30% on Se1 and 27% on Se2) and 40% on Ba. Under 40 cm⁻¹ the fit can be off by tens of cm⁻¹, and can hide a weak instability. A mode can be low because its atoms are heavy, so these shares needn't show which atom is held most loosely.", "At 300 K its phonons are strongly damped. Heat then also shifts their frequencies, which is left out, and can change the value by a third or more.", "A separate calculation of its harmonic spectrum, by frozen waves, found no imaginary mode at its own wavevectors.", "The remaining notes are on the crystal's structure and ground state.", "In r²SCAN+rVV10, a gap as narrow as this crystal's is often half the real one, or less."]}, "run_times": {"this_property": ["Drawing of randomly displaced supercells: 1 s on 4 vCPUs (Intel Xeon).", "r²SCAN+rVV10 single point, 122 runs: from 12 s (36 atoms, 3×3×3 k-mesh) to 1.9 min (60 atoms, 18 k-points) on 16 vCPUs, summing to 74 min.", "r²SCAN DFPT permittivity and Born charges with their ground state (12 atoms, 150 k-points, further k-points of its own for the field's response): 82 s on 16 vCPUs (AMD EPYC).", "phono3py and FourPhonon, phonon Boltzmann transport with three-phonon scattering and randomly sampled four-phonon processes, after a fit of force constants to given forces (12 atoms, 847 three-phonon q-points): 5.6 min on 16 vCPUs (AMD EPYC).", "Together these used 22 vCPU-hours."]}}